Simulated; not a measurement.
{"formula": "NaBaNdSi3O9", "space_group": "P2_12_12_1", "property": "band gap", "method": {"name": "HSE06, without phonons or spin–orbit coupling", "program": "our DFT code"}, "notes": ["Real 4f levels can lie within the gap, and absorb light below it.", "The remaining notes are on the crystal's structure and ground state.", "Nd is calculated as trivalent, with its 4f electrons held in the core, so their moment and levels are left out. Its PAW file is pslibrary's, regenerated with an added f projector that was set by agreement with VASP."], "values": {"band_gap_eV": 6.63, "gap_type": "direct", "valence_top_at": "Γ", "conduction_bottom_at": "Γ", "least_direct_gap_eV": 6.63}, "structure": {"cell": {"a": 5.672, "b": 11.505, "c": 12.647}, "sites": [["Na", "4a", 0.0692, 0.2108, 0.3961], ["Ba", "4a", 0.1043, 0.881, 0.4209], ["Nd", "4a", 0.1186, 0.5265, 0.3594], ["Si", "4a", 0.0967, 0.1544, 0.6415], ["Si", "4a", 0.1027, 0.4146, 0.6227], ["Si", "4a", 0.104, 0.8024, 0.6884], ["O", "4a", 0.0097, 0.5056, 0.5376], ["O", "4a", 0.0277, 0.5594, 0.9317], ["O", "4a", 0.0937, 0.6809, 0.7602], ["O", "4a", 0.096, 0.9053, 0.7811], ["O", "4a", 0.1055, 0.2798, 0.5729], ["O", "4a", 0.1234, 0.3098, 0.8867], ["O", "4a", 0.1411, 0.8704, 0.1836], ["O", "4a", 0.1442, 0.5584, 0.1738], ["O", "4a", 0.1534, 0.1849, 0.1252]], "relaxed_in": "r²SCAN", "starting_structure": "a calculated one from the Materials Project"}, "ground_state": {"method": "r²SCAN", "program": "our DFT code", "energy_above_hull_meV_per_atom": 0, "band_gap_eV": 5.6, "magnetic_order_without_4f_moments": "none"}, "notes_on_the_results": {"on_the_method": {"known_error": "In our tests on 19 crystals other than halides to which it gave over 6 eV, HSE06 missed the measured gap, mostly an edge of absorption, by 0.65 eV on average, and was usually too narrow."}}, "run_times": {"this_property": ["Our DFT code, HSE06 single point with band energies (60 atoms, 8 k-points, bands at 5 k-points): 7.7 min on 32 vCPUs (AMD EPYC)."]}}